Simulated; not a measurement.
{"formula": "Yb3Al5O12", "space_group": "Ia-3d", "property": "band gap", "method": {"name": "HSE06, without phonons or spin–orbit coupling", "program": "dft", "known_error": "We have no test on such magnets, and in our tests on 44 magnetic insulators of 3d metals HSE06 missed the measured gap by 0.7 eV on average."}, "notes": ["Spin–orbit coupling, which is left out, splits a partly filled f shell, and may change this gap markedly.", "The remaining notes are on the crystal's structure and ground state.", "r²SCAN binds trivalent Yb too weakly, by about 0.6 eV for each Yb atom beyond its usual error, and divalent YbCl₂ by 0.4, in our tests against measurement. It also puts Yb's filled 4f levels too high, which narrows the gap of a compound of divalent Yb or closes it.", "r²SCAN can choose the wrong magnetic order, or give one to a crystal that really has none."], "caution": "The crystal's structure or ground state is in some doubt; see the notes after the results.", "structure": {"cell": {"a": 11.916}, "sites": [["Yb", "24c", 0.125, 0, 0.25], ["Al", "16a", 0, 0, 0], ["Al", "24d", 0.375, 0, 0.25], ["O", "96h", 0.0301, 0.0519, 0.6493]], "relaxed_in": "r²SCAN", "starting_structure": "a measured one from the Crystallography Open Database"}, "values": {"band_gap_eV": 5.05, "gap_type": "direct", "valence_top_at": "Γ", "conduction_bottom_at": "Γ", "least_direct_gap_eV": 5.05, "band_gap_with_spin_orbit_eV": null}, "ground_state": {"method": "r²SCAN", "program": "dft", "energy_above_hull_meV_per_atom": 0, "band_gap_eV": 1.12, "band_gap_with_spin_orbit_eV": 0.84, "magnetic_order": "antiferromagnetic", "kind_of_order_is_decided_in_this_method": false}, "notes_on_the_results": {"notes": ["The conduction bands are as low at H, to within 0.01 eV.", "HSE06 with spin–orbit coupling isn't set up here for magnets. The change that the coupling makes in r²SCAN would leave a gap of 4.77 eV, but what it does to this partly filled shell there needn't hold in HSE06.", "The remaining notes are on the crystal's structure and ground state.", "The magnetic order is undecided, since the lowest states are too close to rank with confidence.", "The gap depends on the order: in r²SCAN and on the same k-points, another state, with a net moment of 3.0 μB per formula unit, has a gap that is 0.09 eV narrower.", "The ground state's band edges weren't searched for again with spin–orbit coupling, so its gap with that may be too wide."]}, "run_times": {"this_property": ["HSE06 single point with band energies (80 atoms, 2×2×2 k-mesh, bands at 2 k-points, spin-polarised): 16 min on 32 vCPUs (Intel Xeon)."]}}